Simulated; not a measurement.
{"material": "La₃Sn₇ on GaN(10-10)", "family": "contacts to nitride semiconductors", "design": {"semiconductor": "GaN", "face": "(10-10)", "contact": "La3Sn7"}, "name": "La₃Sn₇ on GaN(10-10)", "semiconductor": "GaN", "semiconductor_face": "(10-10)", "contact": "La3Sn7", "contact_structure": "relaxed from COD 1563210", "contact_space_group": "Cmmm", "spin": "none, so any magnetic order is left out", "terminating_element": null, "segregated_element": null, "method": "Periodic cells of alternating semiconductor and contact, each with two interfaces and its own orientation of the contact, which takes the strain. The learned potential PET-MAD chose each cell's endings and arrangement. Our DFT code then relaxed all but the semiconductor's middle in r²SCAN (PAW, 480 eV). A barrier joins r²SCAN's Fermi level to the bulk's HSE06 band edges through the electrostatic potential in that middle, with spin–orbit coupling in the valence edge. It and the interface energy are means of the cell's two interfaces. The interface energy is against the bulk semiconductor and the strained contact, whose strain energy is the learned potential's, at the chemical potentials given, which are in the middle of any range that is left free, and against the pure element for any added atoms. That with no reservoir has each cell at the potentials that favour it least, of those that the two crystals allow. A relaxation has settled once its forces are under 0.12 eV/Å and the next step promises under 0.03 eV, or once they are under 0.35 eV/Å and two steps have gained under 0.03 eV.", "check_against_measurements": {"summary": "This method failed its comparison with measurements on such contacts. Against published electron barriers of 13 contacts on GaN and AlN, it was 1.16 eV off (root mean square), though studies of n-type and p-type layers differ by more than that among themselves. Within one study, the difference between two contacts was 1.00 eV off, which is worse than the 0.42 eV of predicting none. AlGaN₂, BN, most compounds and interface energies are unchecked. That comparison came before the search was made to favour stoichiometric faces, and a rerun of most of its cases was still worse than predicting none. The calculated gaps of GaN and AlN are 3.15 and 5.61 eV, against a measured 3.43 (Liu et al., MRS Proceedings) and 6.02 (Physical Review B 82, 075208, 2010). So these values are this method's, and aren't known to be a real contact's.", "properties": {}}, "notes": ["with one cell, the barrier is that of the arrangement found, and another search could give a different one", "every interface is clean and at 0 K; the search lets the outer 3 to 4 Å of each crystal mix, which for a reactive metal can take up most or all of the contact, as that may be only 11 Å thick", "the search is short and can miss the lowest arrangement, and the barriers have no image lowering or band bending", "the k-mesh is shifted to leave out the zone's centre, so states at a band's very edge aren't sampled; a negative barrier means that the Fermi level lies in the band, and its size is rough", "VASP supplied the band edges' small steps from the k-mesh to the true extrema, and the spin–orbit shift", "in choosing the cells, any more or less N than a stoichiometric face has was priced at whichever end of the semiconductor's range of chemical potentials favours it least"], "electron_barrier_eV": 1.04, "hole_barrier_eV": 2.12, "hse06_band_gap_eV": 3.15, "interface_energy_J_per_m2": 0.86, "interface_energy_with_no_reservoir_J_per_m2": 1.47, "values_are": "means over the cells", "cells_without_a_result": 0, "barrier_standard_error_eV": 0.27, "barrier_standard_error_is": "from the 0.27 eV by which such a contact's cells usually scatter", "chemical_potentials_against_the_elements_eV": {"Ga": -0.65, "N": -0.65, "La": -1.26, "Sn": -0.54}, "cells": [{"contact_face": "(010)", "contact_strains_percent": [5.8, -2.9], "area_angstrom2": 66.2, "formula": "Ga63La15N64Sn27", "electron_barrier_eV": 1.04, "hole_barrier_eV": 2.12, "interface_energy_J_per_m2": 0.86, "rough_electron_barriers_at_the_semiconductors_upper_and_lower_faces_from_the_field_in_its_middle_eV": [0.86, 1.21], "k_mesh": [4, 4, 1], "largest_force_eV_per_angstrom": 0.099, "relaxation_settled": true, "thickest_mixed_layer_angstrom": 0.0, "contact_atoms": 42, "contact_atoms_over_3.6_angstrom_from_the_semiconductors": 30, "structure_from_the_learned_potential": {"lattice_angstrom": [[-6.377, 0.0, 0.0], [-3.188, -10.388, 0.0], [0.492, 0.2, 40.608]], "species": ["Sn", "Sn", "Sn", "Sn", "Sn", "Sn", "La", "La", "La", "N", "N", "N", "N", "Ga", "Ga", "Ga", "N", "Ga", "N", "Ga", "N", "N", "Ga", "Ga", "Ga", "N", "N", "Ga", "Ga", "Ga", "N", "N", "N", "N", "N", "N", "Ga", "Ga", "Ga", "Ga", "Ga", "N", "Ga", "N", "Ga", "N", "Ga", "N", "Ga", "N", "Ga", "N", "Ga", "N", "Ga", "N", "Ga", "N", "Ga", "N", "Ga", "N", "Ga", "N", "Ga", "N", "Ga", "N", "Ga", "N", "Ga", "N", "Ga", "N", "Ga", "N", "Ga", "N", "Ga", "N", "Ga", "N", "Ga", "N", "Ga", "N", "Ga", "N", "Ga", "N", "Ga", "N", "Ga", "N", "Ga", "N", "Ga", "N", "Ga", "N", "Ga", "N", "Ga", "N", "Ga", "Ga", "Ga", "Ga", "N", "N", "N", "N", "N", "Ga", "Ga", "N", "N", "Ga", "N", "Ga", "Ga", "N", "N", "Ga", "Ga", "Ga", "N", "N", "Ga", "N", "N", "Ga", "Ga", "Ga", "N", "N", "La", "La", "La", "Sn", "Sn", "Sn", "Sn", "Sn", "Sn", "La", "La", "La", "Sn", "Sn", "Sn", "Sn", "Sn", "Sn", "Sn", "Sn", "Sn", "La", "La", "La", "Sn", "Sn", "Sn", "Sn", "Sn", "Sn", "La", "La", "La"], "cartesian_positions_angstrom": [[-5.294, -3.376, -15.2], [-2.107, -0.09, -14.817], [-8.54, -6.824, -14.526], [-6.839, -1.844, -13.11], [-4.236, -5.15, -13.025], [-6.744, -9.027, -12.616], [-3.648, -1.959, -12.18], [-3.555, -8.338, -11.908], [-7.81, -5.1, -10.929], [-8.069, -7.344, -10.254], [-1.67, -2.051, -10.137], [-4.739, -1.909, -10.095], [-4.75, -7.21, -10.08], [-4.775, 0.025, -10.05], [-1.688, -0.151, -10.029], [-4.667, -5.302, -9.999], [-3.253, -9.762, -9.272], [-6.422, -7.803, -9.284], [-6.249, -4.53, -9.257], [-6.357, -2.587, -9.266], [-3.116, -4.569, -9.211], [-6.39, -9.758, -9.132], [-3.201, -2.645, -9.1], [-3.163, -7.762, -9.07], [-6.364, -5.192, -7.404], [-6.393, -7.155, -7.406], [-6.382, -1.965, -7.389], [-3.157, -5.183, -7.354], [-6.395, -0.022, -7.339], [-3.201, -0.013, -7.298], [-3.195, -1.963, -7.305], [-3.184, -7.144, -7.288], [-1.564, -4.554, -6.452], [-7.994, -9.744, -6.44], [-4.786, -9.743, -6.435], [-4.775, -4.566, -6.444], [-4.812, -7.781, -6.438], [-1.58, -2.603, -6.431], [-4.802, -2.613, -6.429], [-7.951, -7.783, -6.42], [-1.588, -5.19, -4.598], [-7.967, -7.147, -4.593], [-4.783, -5.195, -4.598], [-4.789, -7.152, -4.602], [-7.976, -10.391, -4.587], [-4.788, -1.957, -4.601], [-4.78, -10.388, -4.586], [-1.591, -1.955, -4.6], [-3.188, -7.789, -3.682], [-3.188, -9.746, -3.682], [-6.377, -7.789, -3.682], [-6.377, -9.746, -3.682], [-6.377, -2.595, -3.682], [-6.377, -4.552, -3.682], [-3.188, -2.595, -3.682], [-3.188, -4.552, -3.682], [-6.377, -5.192, -1.841], [-6.377, -7.148, -1.841], [-3.188, -5.192, -1.841], [-3.188, -7.148, -1.841], [-6.377, -10.386, -1.841], [-3.188, -1.955, -1.841], [-3.188, -10.386, -1.841], [-6.377, -1.955, -1.841], [-7.971, -7.789, -0.92], [-7.971, -9.746, -0.92], [-4.783, -7.789, -0.92], [-4.783, -9.746, -0.92], [-4.783, -2.595, -0.92], [-4.783, -4.552, -0.92], [-1.594, -2.595, -0.92], [-1.594, -4.552, -0.92], [-4.783, -5.192, 0.92], [-4.783, -7.148, 0.92], [-1.594, -5.192, 0.92], [-7.971, -7.148, 0.92], [-4.783, -10.386, 0.92], [-1.594, -1.955, 0.92], [-7.971, -10.386, 0.92], [-4.783, -1.955, 0.92], [-6.377, -7.789, 1.841], [-6.377, -9.746, 1.841], [-3.188, -7.789, 1.841], [-3.188, -9.746, 1.841], [-3.188, -2.595, 1.841], [-3.188, -4.552, 1.841], [-6.377, -2.595, 1.841], [-6.377, -4.552, 1.841], [-3.188, -5.192, 3.682], [-3.188, -7.148, 3.682], [-6.377, -5.192, 3.682], [-6.377, -7.148, 3.682], [-3.188, -10.386, 3.682], [-6.377, -1.955, 3.682], [-6.377, -10.386, 3.682], [-3.188, -1.955, 3.682], [-4.777, -7.792, 4.586], [-4.782, -9.748, 4.614], [-7.975, -7.792, 4.583], [-7.973, -9.748, 4.614], [-1.601, -2.593, 4.59], [-1.602, -4.548, 4.593], [-4.775, -2.593, 4.59], [-4.775, -4.548, 4.593], [-4.75, -5.189, 6.413], [-1.624, -5.188, 6.413], [-1.582, -0.002, 6.442], [-4.795, -0.0, 6.444], [-7.986, -7.148, 6.439], [-4.766, -7.15, 6.444], [-1.617, -1.954, 6.453], [-4.76, -1.952, 6.454], [-6.375, -4.536, 7.239], [-6.379, -7.8, 7.284], [-6.376, -2.587, 7.3], [-6.375, -9.751, 7.355], [-3.191, -9.754, 7.402], [-3.183, -7.803, 7.369], [-3.187, -4.561, 7.403], [-3.19, -2.609, 7.395], [-6.372, -5.184, 9.006], [-6.387, -7.139, 9.137], [-6.379, -1.953, 9.134], [-3.192, 0.063, 9.177], [-6.372, -0.008, 9.264], [-3.185, -5.193, 9.297], [-3.182, -7.164, 9.274], [-3.186, -1.938, 9.383], [-4.85, -7.792, 10.052], [-1.511, -4.6, 10.063], [-4.856, -4.599, 10.07], [-1.502, -2.695, 10.095], [-7.899, -7.804, 10.122], [-4.88, -2.681, 10.133], [-7.965, -9.757, 10.217], [-4.792, -9.744, 10.238], [-6.36, -5.114, 11.992], [-3.214, -0.824, 12.016], [-3.294, -8.849, 12.33], [-6.319, -1.815, 12.567], [-6.521, -8.2, 13.107], [-3.158, -5.226, 13.05], [-4.809, -3.323, 14.65], [-8.09, -6.729, 15.124], [-4.926, -10.125, 15.143], [-1.632, -3.244, 15.499], [-8.102, -10.356, 15.622], [-4.903, -6.653, 15.714], [-6.498, -1.63, 17.961], [-6.34, -8.679, 17.826], [-3.236, -4.889, 17.941], [-6.468, -4.855, 17.978], [-3.278, -1.667, 17.946], [-3.16, -8.466, 17.889], [-4.891, -3.311, 20.485], [-4.835, -10.219, 20.306], [-8.045, -6.746, 20.305], [-4.861, -6.779, 20.212], [-1.711, -3.261, 20.484], [-8.025, -10.244, 20.31], [-6.415, -5.132, 22.737], [-3.246, -1.482, 22.856], [-3.276, -8.458, 22.716], [-3.248, -5.187, 22.797], [-6.444, -1.463, 22.793], [-6.448, -8.447, 22.694], [-4.927, -6.829, 25.163], [-1.62, -3.386, 25.058], [-8.008, -10.058, 25.102]]}, "structure_relaxed_in_r2scan": {"lattice_angstrom": [[-6.377, 0.0, 0.0], [-3.188, -10.388, 0.0], [0.526, 0.187, 40.89]], "species": ["Sn", "Sn", "Sn", "Sn", "Sn", "Sn", "La", "La", "La", "N", "N", "N", "N", "Ga", "Ga", "Ga", "N", "Ga", "N", "Ga", "N", "N", "Ga", "Ga", "Ga", "N", "N", "Ga", "Ga", "Ga", "N", "N", "N", "N", "N", "N", "Ga", "Ga", "Ga", "Ga", "Ga", "N", "Ga", "N", "Ga", "N", "Ga", "N", "Ga", "N", "Ga", "N", "Ga", "N", "Ga", "N", "Ga", "N", "Ga", "N", "Ga", "N", "Ga", "N", "Ga", "N", "Ga", "N", "Ga", "N", "Ga", "N", "Ga", "N", "Ga", "N", "Ga", "N", "Ga", "N", "Ga", "N", "Ga", "N", "Ga", "N", "Ga", "N", "Ga", "N", "Ga", "N", "Ga", "N", "Ga", "N", "Ga", "N", "Ga", "N", "Ga", "N", "Ga", "N", "Ga", "Ga", "Ga", "Ga", "N", "N", "N", "N", "N", "Ga", "Ga", "N", "N", "Ga", "N", "Ga", "Ga", "N", "N", "Ga", "Ga", "Ga", "N", "N", "Ga", "N", "N", "Ga", "Ga", "Ga", "N", "N", "La", "La", "La", "Sn", "Sn", "Sn", "Sn", "Sn", "Sn", "La", "La", "La", "Sn", "Sn", "Sn", "Sn", "Sn", "Sn", "Sn", "Sn", "Sn", "La", "La", "La", "Sn", "Sn", "Sn", "Sn", "Sn", "Sn", "La", "La", "La"], "cartesian_positions_angstrom": [[-5.353, -3.44, -15.192], [-2.148, -0.111, -14.865], [-8.764, -6.754, -14.927], [-6.826, -1.814, -13.236], [-4.147, -5.132, -13.058], [-6.558, -9.192, -12.496], [-3.606, -2.01, -12.163], [-3.423, -8.239, -11.941], [-7.798, -5.046, -10.896], [-8.073, -7.285, -10.223], [-1.684, -2.041, -10.134], [-4.741, -1.905, -10.08], [-4.738, -7.2, -10.071], [-4.763, 0.023, -10.042], [-1.712, -0.102, -10.136], [-4.653, -5.285, -10.059], [-3.253, -9.749, -9.288], [-6.416, -7.783, -9.28], [-6.228, -4.513, -9.242], [-6.372, -2.558, -9.273], [-3.121, -4.553, -9.194], [-6.389, -9.738, -9.113], [-3.201, -2.621, -9.091], [-3.168, -7.753, -9.067], [-6.355, -5.183, -7.411], [-6.39, -7.14, -7.391], [-6.385, -1.954, -7.381], [-3.16, -5.177, -7.362], [-6.4, -0.011, -7.373], [-3.199, -0.0, -7.308], [-3.196, -1.95, -7.284], [-3.183, -7.134, -7.277], [-1.562, -4.546, -6.451], [-8.0, -9.739, -6.439], [-4.781, -9.736, -6.434], [-4.772, -4.556, -6.437], [-4.81, -7.776, -6.439], [-1.582, -2.595, -6.432], [-4.804, -2.604, -6.431], [-7.95, -7.78, -6.423], [-1.588, -5.189, -4.608], [-7.966, -7.145, -4.587], [-4.783, -5.193, -4.605], [-4.788, -7.149, -4.594], [-7.978, -10.389, -4.599], [-4.789, -1.954, -4.592], [-4.779, -10.386, -4.596], [-1.59, -1.952, -4.591], [-3.188, -7.789, -3.682], [-3.188, -9.746, -3.682], [-6.377, -7.789, -3.682], [-6.377, -9.746, -3.682], [-6.377, -2.595, -3.682], [-6.377, -4.552, -3.682], [-3.188, -2.595, -3.682], [-3.188, -4.552, -3.682], [-6.377, -5.192, -1.841], [-6.377, -7.148, -1.841], [-3.188, -5.192, -1.841], [-3.188, -7.148, -1.841], [-6.377, -10.386, -1.841], [-3.188, -1.955, -1.841], [-3.188, -10.386, -1.841], [-6.377, -1.955, -1.841], [-7.971, -7.789, -0.92], [-7.971, -9.746, -0.92], [-4.783, -7.789, -0.92], [-4.783, -9.746, -0.92], [-4.783, -2.595, -0.92], [-4.783, -4.552, -0.92], [-1.594, -2.595, -0.92], [-1.594, -4.552, -0.92], [-4.783, -5.192, 0.92], [-4.783, -7.148, 0.92], [-1.594, -5.192, 0.92], [-7.971, -7.148, 0.92], [-4.783, -10.386, 0.92], [-1.594, -1.955, 0.92], [-7.971, -10.386, 0.92], [-4.783, -1.955, 0.92], [-6.377, -7.789, 1.841], [-6.377, -9.746, 1.841], [-3.188, -7.789, 1.841], [-3.188, -9.746, 1.841], [-3.188, -2.595, 1.841], [-3.188, -4.552, 1.841], [-6.377, -2.595, 1.841], [-6.377, -4.552, 1.841], [-3.188, -5.192, 3.682], [-3.188, -7.148, 3.682], [-6.377, -5.192, 3.682], [-6.377, -7.148, 3.682], [-3.188, -10.386, 3.682], [-6.377, -1.955, 3.682], [-6.377, -10.386, 3.682], [-3.188, -1.955, 3.682], [-4.778, -7.791, 4.595], [-4.781, -9.746, 4.604], [-7.976, -7.791, 4.595], [-7.972, -9.746, 4.604], [-1.603, -2.594, 4.599], [-1.603, -4.547, 4.582], [-4.774, -2.594, 4.599], [-4.774, -4.547, 4.581], [-4.75, -5.187, 6.412], [-1.627, -5.187, 6.414], [-1.582, 0.004, 6.444], [-4.794, 0.006, 6.445], [-7.987, -7.146, 6.433], [-4.769, -7.146, 6.435], [-1.621, -1.947, 6.446], [-4.755, -1.945, 6.447], [-6.376, -4.525, 7.213], [-6.379, -7.784, 7.309], [-6.375, -2.579, 7.3], [-6.376, -9.737, 7.34], [-3.189, -9.748, 7.385], [-3.188, -7.796, 7.388], [-3.19, -4.552, 7.386], [-3.19, -2.604, 7.415], [-6.371, -5.166, 8.991], [-6.383, -7.121, 9.134], [-6.374, -1.944, 9.114], [-3.184, 0.095, 9.173], [-6.374, 0.002, 9.259], [-3.196, -5.204, 9.296], [-3.19, -7.167, 9.236], [-3.182, -1.927, 9.36], [-4.857, -7.73, 10.156], [-1.519, -4.59, 10.03], [-4.861, -4.585, 10.042], [-1.496, -2.698, 10.076], [-7.906, -7.746, 10.157], [-4.881, -2.676, 10.141], [-7.959, -9.753, 10.214], [-4.792, -9.758, 10.222], [-6.386, -5.282, 11.967], [-3.205, -0.774, 11.987], [-3.234, -8.895, 12.263], [-6.295, -1.892, 12.56], [-6.47, -8.272, 13.28], [-3.186, -5.364, 13.131], [-4.836, -3.408, 14.653], [-8.07, -6.736, 15.214], [-4.889, -10.155, 15.088], [-1.648, -3.275, 15.645], [-8.079, -10.353, 15.713], [-4.901, -6.723, 15.841], [-6.484, -1.639, 18.087], [-6.34, -8.71, 18.028], [-3.194, -5.001, 18.083], [-6.4, -4.863, 18.128], [-3.284, -1.665, 18.077], [-3.176, -8.501, 18.044], [-4.865, -3.312, 20.58], [-4.86, -10.248, 20.433], [-8.023, -6.786, 20.442], [-4.848, -6.785, 20.441], [-1.706, -3.317, 20.605], [-8.067, -10.223, 20.458], [-6.368, -5.083, 22.938], [-3.19, -1.427, 22.932], [-3.27, -8.471, 22.924], [-3.172, -5.306, 23.015], [-6.378, -1.556, 22.923], [-6.45, -8.499, 22.882], [-5.041, -6.885, 25.409], [-1.659, -3.322, 25.198], [-7.994, -10.136, 25.269]]}}], "notes_on_the_results": {"notes": ["the search could add or remove atoms at the chemical potentials given, as if from a reservoir, and the interface energy includes what that gained; had the two crystals been their only source, with pure elements left over, the same cells would give 1.47 J/m², or less if those elements reacted in turn"]}, "run_times": ["structure search with the learned potential PET-MAD (169 atoms): 999 s on 16 vCPUs (AMD EPYC).", "r²SCAN relaxation in our DFT code (169 atoms): 491 s on 16 vCPUs (AMD EPYC).", "r²SCAN single point in our DFT code (169 atoms): 1,589 s on 16 vCPUs (AMD EPYC)."]}